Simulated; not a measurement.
{"formula": "Cs2NiF5", "space_group": "P4/mmm", "property": "electric field gradients and quadrupole couplings", "method": {"name": "r²SCAN+U (U = 2.4 eV on Ni)", "program": "our DFT code", "known_error": "In our tests on 74 crystals, none a known magnet or with a U, 83 quadrupole couplings lay typically 10% from the measured ones, but small ones can be far off, and in four salts with nearly degenerate d orbitals Fe's Mössbauer splittings were mostly 1.6 to 3 times too large."}, "notes": ["The gradients are for atoms at rest. Vzz is the tensor's principal value of largest size. A coupling is the size of eQVzz/h, for the isotope's tabulated quadrupole moment Q (Stone, IAEA, INDC(NDS)-0833, 2021). A site's number counts its element's sites in the structure's order.", "The gradient at Ni is less sure than the known error says. In our repeats of gradients over 0.3 × 10²¹ V/m² that passed our other checks, our DFT code's and VASP's sizes differed by over a quarter at 17 of 48 sites of Ni and 12 of 44 of Ir, against 4% of all others.", "The gradients are those of the magnetic state, whose order, uneven filling of the orbitals or slight distortion can give a site a gradient or an asymmetry that the structure's symmetry forbids. Where it makes a site's atoms differ, the largest is given. An NQR line leaves out the hyperfine field of that order, which would split it.", "The remaining notes are on the crystal's structure and ground state.", "In our tests on five chlorides and bromides, the gap in r²SCAN with a U was up to 1.5 eV too narrow. We have tested no fluoride, whose gap may be several eV too narrow.", "r²SCAN+U can choose the wrong magnetic order, or give one to a crystal that really has none."], "caution": "The crystal's structure or ground state is in some doubt; see the notes after the results.", "values": {"sites": {"Cs": {"Vzz_1e21_V_per_m2": 13.0, "asymmetry": 0.55, "Vzz_axis": "at right angles to c", "isotope": "133Cs", "quadrupole_coupling_size_MHz": 1.08, "highest_NQR_line_MHz": 0.224}, "Ni": {"Vzz_1e21_V_per_m2": -8.85, "asymmetry": 0.0, "isotope": "61Ni", "quadrupole_coupling_size_MHz": 34.7, "highest_NQR_line_MHz": 17.3}, "F1": {"Vzz_1e21_V_per_m2": 12.9, "asymmetry": 0.0}, "F2": {"Vzz_1e21_V_per_m2": 16.4, "asymmetry": 0.03}}}, "structure": {"cell": {"a": 6.375, "c": 4.108}, "sites": [["Cs", "2e", 0, 0.5, 0.5], ["Ni", "1a", 0, 0, 0], ["F", "1b", 0, 0, 0.5], ["F", "4j", 0.2015, 0.2015, 0]], "relaxed_in": "r²SCAN+U (U = 2.4 eV on Ni)", "starting_structure": "a calculated one, made by putting other elements into a structure from the Materials Project or the Crystallography Open Database and relaxing it with the learned potential PET-OMat"}, "ground_state": {"method": "r²SCAN+U", "program": "our DFT code", "energy_above_hull_meV_per_atom": 0, "magnetic_order": "antiferromagnetic"}, "notes_on_the_results": {"notes": ["The remaining notes are on the crystal's structure and ground state.", "The electrons with a U may settle in several states, and this is the lowest that a search found in this cell."]}, "run_times": {"this_property": ["Our DFT code, r²SCAN+U single point with electric field gradients (16 atoms, 5×5×5 k-mesh, spin-polarised): 84 s on 4 vCPUs (Intel Xeon)."]}}